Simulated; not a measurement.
{"material": "amorphous Sb₃₇Ge₁₄S₄₉", "nominal_atomic_percent": {"Ge": 14.0, "S": 49.0, "Sb": 37.0}, "how_its_cells_were_made": "A learned potential (a NEP) cooled 6 melts of about 100 atoms (starting temperature 1200 K) at 0.7 K/ps, under 0.3 GPa, and another, PET-MAD, annealed them. VASP, in r²SCAN+rVV10 without spin, then relaxed each glass's atoms and volume at 0 K. The melts were cooled under a load, which was chosen to bring six trial glasses near their measured densities. So fast a quench leaves more disorder than a real glass has, and the composition may really crystallise or unmix.", "cells": 6, "density": {"method": "The volume that VASP's r²SCAN+rVV10 gave after the learned potential's quench.", "known_error": "It was about 4% under the measured density in 32 chalcogenide glasses and films.", "g_per_cm3": 4.23}, "thermal_conductivity": {"method": "Calculated by the harmonic theory of Allen and Feldman, in r²SCAN+rVV10 without spin, by our plane-wave PAW DFT code. That relaxed each cell's atoms again at its volume, to 0.003 eV/Å, and found its force constants by perturbation theory, at 300 eV and Γ. They were interpolated to 4×4×4 wavevectors, with the long-ranged forces of the Born charges. Those forces are left out in cell 5, and the levels there are smeared by 0.05 eV. A mode's diffusivity sums its couplings to the others by the heat flux, and we gave that sum's delta function a Gaussian's standard deviation of 0.46 to 0.49 meV, which is four spacings of the lower half of the modes. The modes have Bose–Einstein statistics, and the structure is frozen at every temperature. Anharmonicity, the long free paths of sound waves, any electrons' heat and a film's interfaces are left out.", "known_error": "It usually reads low, and it failed its check on changes. For about 35 chalcogenide glasses and films at room temperature, it gave a median of about 0.75 of the measured value, and 0.6 to 1.15 for eight in ten. Most bulk selenides read about 0.7, as did Ge₂Sb₂Te₅, the best-measured film, while one laboratory's films and two Te-rich glasses mostly read high. It followed the changes among bulk Ge–Ga–Se glasses, but among like tellurides it did worse than assuming none. Other temperatures are unchecked, and many such glasses soften or crystallise below 600 K.", "numerical_tests": "In tests on about ten chalcogenide cells, another k-point moved the value at 300 K by up to 4%, and the recommended 500 eV by about 1% at most. Leaving out the Born charges' forces lowered it by 2 to 6%. VASP's force constants, with our own sum, gave 7% more in one cell. Twice the atoms moved GeSe₂'s by −1 ± 3%.", "at_300_k_w_per_m_k": 0.173, "its_standard_error_over_the_cells": 0.005, "by_cell_at_300_k_w_per_m_k": {"1": 0.18, "2": 0.179, "3": 0.16, "4": 0.178, "5": 0.183, "6": 0.156}, "thermal_diffusivity_at_300_k_mm2_per_s": 0.125, "by_temperature_w_per_m_k": {"100 K": 0.147, "150 K": 0.16, "200 K": 0.167, "250 K": 0.17, "300 K": 0.173, "400 K": 0.175, "500 K": 0.176, "600 K": 0.176}, "notes_on_the_results": {"cautions": ["Cell 5: Its response to a field was very uneven, or off by over 10% by the program's estimate, so it was run again without the field."]}}, "minimum_thermal_conductivity": {"method": "Cahill and Pohl's formula, for comparison, with the speeds of sound from Voigt's averages of VASP's r²SCAN+rVV10 elastic constants. For those a learned potential proposed how the ions follow a strain.", "known_error": "It reads high. For about 35 chalcogenides, the value at 300 K was a median 1.3 times the measured one, and 1.1 to 2.1 for eight in ten. Such cells' Young's moduli average about 14% under the measured ones, so the speeds are probably a little low.", "longitudinal_and_transverse_speeds_km_per_s": [2.67, 1.49], "at_300_k_w_per_m_k": 0.34, "at_high_temperature_w_per_m_k": 0.34}, "thermodynamics": {"method": "Our harmonic sums over the same r²SCAN+rVV10 modes of our DFT code, at constant volume.", "known_error": "They weren't checked against measurements. They leave out anharmonicity, expansion, the glass transition and the configurational entropy.", "heat_capacity_j_per_g_k": {"100 K": 0.22, "150 K": 0.271, "200 K": 0.3, "250 K": 0.316, "300 K": 0.326, "400 K": 0.336, "500 K": 0.342, "600 K": 0.345}, "vibrational_entropy_at_300_k_j_per_k_and_mole_of_atoms": 37.1, "zero_point_energy_mev_per_atom": 32.3}, "vibrations": {"method": "Our sums over the same harmonic r²SCAN+rVV10 modes and Allen–Feldman diffusivities of our DFT code, with the cells pooled. A participation ratio is 1 where all atoms share a mode's energy equally.", "known_error": "They weren't checked against measurements. In four cells of various glasses, VASP's wavenumbers agreed within about 5 cm⁻¹ (root mean square). So small a cell describes the lowest band poorly, and overstates a localised mode's participation ratio.", "columns": ["per cent of the modes", "their mean diffusivity in mm²/s", "per cent of the conductivity at 300 K", "their mean participation ratio at Γ", "per cent of the infrared intensity at Γ, by the Born charges of cells 1, 2, 3, 4 and 6"], "by_wavenumber_per_cm": {"0 to 50": [12.4, 0.343, 36.7, 0.37, 1.9], "50 to 100": [21.1, 0.181, 32.7, 0.39, 5.8], "100 to 150": [19.3, 0.093, 15.0, 0.31, 10.9], "150 to 200": [12.8, 0.053, 5.5, 0.19, 10.4], "200 to 250": [4.4, 0.028, 1.0, 0.06, 9.6], "250 to 300": [10.0, 0.057, 4.2, 0.11, 25.6], "300 to 350": [11.0, 0.043, 3.4, 0.11, 19.3], "350 to 400": [7.3, 0.028, 1.4, 0.09, 13.4], "400 to 450": [1.8, 0.014, 0.2, 0.06, 3.1]}}, "dielectric_response": {"method": "Perturbation theory in r²SCAN+rVV10 by our DFT code, on one shifted k-point, with the ions' part from the harmonic modes at Γ. One soft mode can dominate that part in a cell, so these are medians over cells 1, 2, 3, 4 and 6.", "known_error": "These weren't checked against measurements, and defect levels in a quenched cell's gap can inflate them. In 99 chalcogenide cells the electronic constant was a median 6% above that of a method in VASP, and the static one 9%. In cells 1, 2, 3, 4 and 6, the program warned that the k-points may be too few for this response.", "electronic_dielectric_constant": 9.7, "static_dielectric_constant": 20.3, "mean_born_charges_e": {"Ge": 2.4, "S": -2.04, "Sb": 1.76}}, "run_times": ["r²SCAN+rVV10 relaxation, perturbation theory with a field and Allen–Feldman sums in our DFT code, 6 runs (98 to 102 atoms): 637 to 858 s each on 16 vCPUs (AMD EPYC).", "r²SCAN+rVV10 relaxation, perturbation theory and Allen–Feldman sums in our DFT code (98 atoms): 525 s on 16 vCPUs (AMD EPYC)."]}